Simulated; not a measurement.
{"formula": "Y6TaO12", "space_group": "R-3", "property": "band gap and magnetic moments under pressure", "method": {"name": "r²SCAN, from cells of slightly less and more volume with the shape and atoms relaxed, at 0 K", "program": "dft", "known_error": "In our tests of r²SCAN on nine mostly stiff crystals without moments, the gap's dE/d ln V was on average 1.0 eV from the measured one and its dE/dP 7 meV per GPa, though a soft crystal's error per GPa can be many times that, and those tests say nothing of a magnet's slopes."}, "notes": ["The slopes leave out spin–orbit coupling, which can change them.", "The remaining notes are on the crystal's structure and ground state.", "Where the moments lie on non-metals, the gap in r²SCAN can be far narrower than a hybrid functional's.", "r²SCAN can choose the wrong magnetic order, or give one to a crystal that really has none."], "caution": "Some of these results are doubtful; see the notes after them.", "structure": {"cell": {"a": 9.79, "c": 9.299}, "sites": [["Y", "18f", 0.0513, 0.2607, 0.6499], ["Ta", "3a", 0, 0, 0], ["O", "18f", 0.04, 0.2255, 0.3996], ["O", "18f", 0.0403, 0.1919, 0.8891]], "relaxed_in": "r²SCAN", "starting_structure": "a calculated one from the Alexandria database"}, "values": {"gap_slope_with_pressure_meV_per_GPa": 2.5, "gap_slope_with_log_volume_eV": -0.41, "least_direct_gap_slope_with_log_volume_eV": -0.2, "log_moment_slope_with_log_volume": 0.15, "hydrostatic_bulk_modulus_GPa": 163}, "ground_state": {"method": "r²SCAN", "program": "dft", "energy_above_hull_meV_per_atom": 20, "band_gap_eV": 0.64, "band_gap_with_spin_orbit_eV": 0.63, "magnetic_order": "antiferromagnetic"}, "notes_on_the_results": {"notes": ["With 2% less and more volume (steps of 0.02 in ln V), and the shape and atoms relaxed, in the same magnetic order, the pressure changes by +3.40 and −3.11 GPa, which is a bulk modulus of 163 GPa. Each 1% of volume changes a by 0.33%, as a mean over directions in its plane, and c by 0.35%.", "The r²SCAN gap changes by +8 meV when squeezed and by −8 meV when stretched, so dE/d ln V is −0.41 eV and dE/dP is 2.5 meV per GPa.", "The least direct gap changes by +4 meV when squeezed and by −4 meV when stretched, so its dE/d ln V is −0.20 eV and its dE/dP is 1.3 meV per GPa.", "The integral of the spin density's size, which is 0.06 μB per atom, changes by −0.31% when squeezed and by +0.31% when stretched, so d ln m/d ln V is 0.15.", "A slope of under 1 eV in the volume is within the method's error, so even its sign is unsure.", "The remaining notes are on the crystal's structure and ground state.", "In its magnetic order, a distortion strains the crystal by up to 2.1% and shifts atoms by up to 0.08 Å, which is averaged out in the structure that is given."]}, "run_times": {"this_property": ["r²SCAN relaxation in a fixed cell, 9 runs (38 atoms, 100 k-points, spin-polarised): from 4.1 min (4 steps) to 13 min (7 steps) on 16 vCPUs, summing to 78 min.", "r²SCAN single point with band energies, 3 runs (38 atoms, 100 k-points, bands at 63 k-points, spin-polarised): 61 s to 2.3 min each on 16 vCPUs, summing to 4.4 min.", "Together these used 22 vCPU-hours."]}}